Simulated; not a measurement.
{"formula": "MgZnSe2", "space_group": "Pmn2_1", "property": "point defect", "of": {"defect": "Al on Zn's site"}, "method": {"name": "r²SCAN+rVV10 supercell at one k-point, searched from several starting structures in PBEsol, corrected for its size, and set against HSE06's band edges", "program": "VASP 6.6.1, with our DFT code for the band edges and the permittivity, and pydefect 0.10.1 for the correction", "known_error": "Twenty donors' levels were 0.15 eV from measured ones on average, but the seven deeper than 0.1 eV were 0.4 off and the worst 1.4; formation energies were 0.5 eV off for Schottky and Frenkel pairs, nearly all in halides, and a like calculation of neutral oxygen vacancies was 0.8 eV off."}, "notes": ["Charges from +1 to −1 were calculated, in a supercell of 48 atoms whose images lie 9.8 Å apart. There, at one mean-value k-point, away from Γ, VASP relaxed twelve defect structures with PBEsol, and then, with r²SCAN+rVV10, the best at each charge that the defect held. A relaxation stops, often at its first step in the second functional, once it is predicted to gain under 4 meV more in the first or 8 meV in the second, and that gain is counted. One that runs out of steps may have up to 50 meV left. The size correction (after Kumagai and Oba) uses a static permittivity of 7.6 to 8.2 by axis.", "The remaining notes are on the crystal's structure and ground state.", "The gap in r²SCAN+rVV10 is typically 20 to 30% too narrow, by our tests."], "caution": "Some of these results are doubtful; see the notes after them.", "structure": {"cell": {"a": 4.079, "b": 7.131, "c": 6.657}, "sites": [["Mg", "2a", 0, 0.0864, 0], ["Zn", "2a", 0, 0.4209, 0.499], ["Se", "2a", 0, 0.0958, 0.6168], ["Se", "2a", 0, 0.4262, 0.129]], "relaxed_in": "r²SCAN+rVV10", "starting_structure": "a calculated one from the Alexandria database"}, "values": {"host_band_gap_eV": 3.01, "stable_charges": [1, 0], "transition_levels": [{"charges": "+1/0", "above_valence_band_eV": 2.97, "below_conduction_band_eV": 0.04, "kind": "shallow donor"}], "formation_energy_with_fermi_level_at_valence_band_top_eV": {"+1": -1.82, "0": 1.15, "-1": 4.45}, "formation_energy_with_fermi_level_in_mid_gap_eV": -0.32, "growth_for_these_energies": {"favours_the_defect": "most", "chemical_potentials_from_elements_at_0_K_eV": {"Al": -0.1, "Zn": 0.0}, "in_equilibrium_with": ["the phases into which the crystal would decompose, in its place", "elemental Zn", "solid ZnSe from the Materials Project", "solid ZnAl₂Se₄ from the Materials Project"]}}, "ground_state": {"method": "r²SCAN+rVV10", "program": "our DFT code", "energy_above_hull_meV_per_atom": 27, "magnetic_order": "none"}, "notes_on_the_results": {"notes": ["Aligned by the mean electrostatic potential, HSE06's valence-band top lies 0.34 eV below r²SCAN+rVV10's, and its conduction-band bottom 0.18 eV above r²SCAN+rVV10's, whose gap is 2.50 eV with the supercell's settings. Unless it is said below, a deep level stays put while those edges move, so its depth changes by that edge's shift.", "The level (+1/0) is shallow: no deeper state of its electron was found by a search that began in PBEsol, and a hydrogen-like model with a calculated band mass of 0.18 free-electron masses binds it by roughly 0.04 eV. No negative state was found to be stable in the gap (though the crossing (+1/−1) lies only 0.13 eV inside the conduction band).", "At a charge of +1, it has 4 Se at 2.41 to 2.44 Å, where Zn had 4 Se at 2.46 Å.", "At a charge of −1 it or the atoms near it can rearrange, but the best such structure that was found misses being stable by 0.29 eV where it comes nearest: it has 3 Se at 2.47 to 2.52 Å and 2 Mg at 2.81 Å, where Zn had 4 Se at 2.46 Å (of which 1 Se is now 3.64 Å away), and lies 1.4 Å off the site.", "These energies put the crystal 27 meV per atom above its competing phases of other formulas, which is within the functional's error, so it is taken as level with them, which narrows the chemical potentials' range or fixes them.", "With the Fermi level less than 1.82 eV above the valence-band top its energy is below zero, so it would form until it had pushed the Fermi level back.", "Only the nearest neighbours are listed, so longer bonds may be left out. HSE06 often makes so wide a gap too narrow, by a few tenths of an eV or, in the widest, by over 2 eV, so levels may lie further from one edge or both than is given, and one just inside the true gap may be missed. The edges' error also passes into the formation energies of charged states, and of those with a shallow or localised carrier.", "Another form of this crystal is 3 meV per atom lower, so this one may be unstable to a distortion that this supercell can't hold."]}, "run_times": {"this_property": ["Our DFT code, r²SCAN single point, 2 runs (8 atoms): 9 s (54 k-points) and 15 s (192 k-points) on 4 vCPUs (AMD EPYC).", "Our DFT code, r²SCAN single point with band energies, 3 runs (8 atoms): from 8 s (54 k-points, bands at 4 k-points) to 15 s (108 k-points, bands at 4 k-points) on 4 vCPUs (AMD EPYC), summing to 37 s.", "Our DFT code, HSE06 single point (8 atoms, 54 k-points): 28 s on 16 vCPUs (AMD EPYC).", "Our DFT code, r²SCAN DFPT Γ-point phonons, permittivity and Born charges with their ground state (8 atoms, 90 k-points, further k-points of its own for the field's response): 63 s on 16 vCPUs (AMD EPYC).", "pydefect, finite-size charge corrections, 14 runs: 2 to 3 s each on 4 vCPUs (AMD EPYC), summing to 29 s.", "Its runs, timed or not, include those on the perfect crystal, and any on an element, but not those behind its hull of competing phases."]}}